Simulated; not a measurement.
{"formula": "ScPd2Sn", "space_group": "Fm-3m", "property": "optical response and colour of a metal", "method": {"name": "r²SCAN", "program": "dft", "known_error": "In our tests on 21 metals, its reflectance near 633 nm missed the measured one by 4 percentage points in the median, but by 19 to 28 in copper, TiN and AuAl₂, and in an earlier test by 38 in VN."}, "notes": ["The spectrum is that of independent particles, without local fields or spin–orbit coupling. The free electrons' damping isn't calculated, but taken as 0.1 eV. The transitions between bands are smeared by 0.1 eV, and their lifetimes, which would smooth peaks and dips, are left out.", "A reflectance is a flat surface's at normal incidence, and the colour is that of its mirror reflection in daylight. They and ε are means over polarisations. The film is free-standing and has that mean ε, and the sunlight is AM1.5G. The sphere is far smaller than the wavelength, and a value for a range is a mean over photon energy. The dip is the lowest clear local minimum from 390 to 750 nm, and its place is only rough.", "The lowest plasmon is taken as the first energy at which ε₁ rises through zero with an ε₂ under 2, or under 5 if that zero is sharp. The strongest peak of energy loss can lie far higher. Over 8 eV ε₁ often grazes zero, so the plasmon can be many eV wide, and another zero could have counted. Its energy hasn't been tested against measurement."], "values": {"unscreened_plasma_energy_of_free_electrons_eV": 4.53, "lowest_plasmon_eV": 13.0, "interband_onset_eV": null, "reflectance_percent": {"450 nm": 33, "550 nm": 41, "633 nm": 57, "650 nm": 60}, "permittivity_at_633_nm": {"ε1": -5.5, "ε2": 12}, "dip_in_reflectance": {"wavelength_nm": 470, "reflectance_percent": 32}, "interband_ε2": {"0.5 eV": 37, "0.75 eV": 29, "1 eV": 19, "1.25 eV": 10, "1.5 eV": 27, "2 eV": 11, "3 eV": 12, "5 eV": 14}, "plasmonic_quality_−ε1/ε2_at_633_nm": 0.45, "colour_CIELAB": {"L*": 71, "a*": 10, "b*": 11, "C*": 15}, "sunlight_absorbed_by_an_opaque_piece_percent": 47, "daylight_through_a_10_nm_film_percent": 42, "absorption_of_a_small_sphere_in_water_um2_per_um3": {"400 to 700 nm": 18, "700 to 1350 nm": 6.3}, "mean_interband_ε2_from_800_to_2500_nm": 23}, "structure": {"cell": {"a": 6.539}, "sites": [["Sc", "4a", 0, 0, 0], ["Pd", "8c", 0.25, 0.25, 0.25], ["Sn", "4b", 0.5, 0.5, 0.5]], "relaxed_in": "r²SCAN", "starting_structure": "a measured one from the Crystallography Open Database"}, "ground_state": {"method": "r²SCAN", "program": "dft", "energy_above_hull_meV_per_atom": 0, "magnetic_order": "none"}, "notes_on_the_results": {"notes": ["The mean ε₁ first rises through zero at 1.24 eV, but with an ε₂ of 11 that is too damped to count as a plasmon. The lowest zero that is sharp, or has little loss, is the plasmon at 13.00 eV.", "Up to 8 eV, the mean ε₂ of the transitions between bands has local peaks of 30 at 1.6 eV, 13 at 3.2 eV, 14 at 5.0 eV and 7.7 at 7.3 eV. It is already over 1 at 0.3 eV, the lowest energy that is looked at, so no onset is given. A clear window, in which it stays under 1 just above the plasmon, is looked for only where the plasmon lies under 5 eV.", "Between 0.5 and 5 eV, a small sphere of it in water absorbs with its most prominent peak at 2.22 eV, where its cross-section for each volume is 24 μm² per μm³ and ε is −0.55 + 9.1i. By 5 eV that cross-section has risen further, to 37. The sphere's plasmon needs ε₁ near −3.5 and a small ε₂."]}, "run_times": {"this_property": ["r²SCAN single point with independent-particle optics (4 atoms, 1,024 k-points, 37 empty bands): 46 s on 4 vCPUs (AMD EPYC)."]}}